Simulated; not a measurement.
{"material": "amorphous Zr₀.₆Ge₀.₄O₂ on 3C-SiC", "family": "amorphous insulators on silicon, germanium and other cubic channels", "design": {"channel": "3C-SiC", "host": "Zr", "guest": "Ge", "share": 0.4, "nitrogen": 0}, "what": "one periodic stack of amorphous Zr₀.₆Ge₀.₄O₂ and 3C-SiC(001), with two interfaces", "formula": "Zr17C60Ge11O76Si70", "method": "A stack is periodic, with two abrupt interfaces on 3C-SiC(001), and has no native oxide, interlayer, hydrogen or fixed charge. Both of the channel's faces end in Si. The insulator has just enough extra anions to take the electrons of the faces' cut bonds. The insulator was melted and quenched between the faces by the learned potential PET-MAD, with every mass set to 25 u, under restraints that keep the channel whole, its back bonds free of anions, the anions apart and the film unpolarised. Then r²SCAN relaxed it for up to about eight steps at one k-point, with the channel's inner planes held, and lined up the two sides by the potentials at their atoms. The insulator's edges are medians over 6 cells of the glass alone, which PET-MAD quenched and r²SCAN relaxed. They are from PBE0 with 1/ε∞ of exact exchange, in one snapshot of PET-MAD's zero-point and 300 K vibrations. The channel's edges are HSE06's at r²SCAN's lattice, with the valence edge raised as spin–orbit coupling raises r²SCAN's. The code is our DFT code, but for the channel's lattice and spin–orbit shift and the glass's ε∞, which are VASP's.", "check_against_measurements": {"summary": "This method failed its check, against internal photoemission from one group on 12 channels and photoemission from seven groups on silicon. Between channels, a change in the insulator's conduction edge over the channel's valence edge was 0.68 eV off (root mean square), where 0.5 was allowed and predicting no change gives 0.70. A change of insulator was 0.69 eV off for electrons, against 0.64, and 0.87 for holes, against 0.92. Without silica, both were about twice as far off as predicting no change. Against internal photoemission, the conduction edges of insulators other than silica lay 0.5 eV too low on silicon, on average, and 0.5 eV too high on germanium. Barriers for holes were 0.7 eV too high on average, and Al₂O₃'s and HfO₂'s on silicon 0.9 to 2.3 eV too high. Nine of the alloy channels weren't compared, SiGe among them. The channel's gap, which the barrier for electrons subtracts, is unchecked, as are the density, the permittivity and the bonds.", "properties": {}}, "caveats": ["The potential feels no long-range field, and it sets where the ions near the interface end up, and so the interface's dipole. Melting eight pairs again in r²SCAN moved their mean barriers by up to 0.7 eV, and the standard errors leave that out.", "A stack has a gap if r²SCAN gives it over 0.3 eV at its one k-point. The others are averaged in, and the mean is unsound if they are the majority.", "By our own rule, a cell is partly crystallised if its cations' strongest Bragg peak is over half a perfect crystal's. Glassy ones have 0.15 to 0.4 of it, and some lie between.", "The hybrid's gaps of these glasses can miss those of real films by about 2 eV either way. Silica's is 9.9 eV against a measured 8.9 (Afanas'ev and Stesmans, 2000)."], "this_stack": {"electron_barrier_ev": 1.069, "hole_barrier_ev": 2.832, "r2scan_gap_at_one_k_point_ev": 2.489}, "mean_of_all_stacks": {"electron_barrier_ev": 1.628, "hole_barrier_ev": 2.273, "percent_with_a_gap": 100.0}, "partly_crystallised": false, "strongest_bragg_peak_of_the_cations": 0.269, "mean_atom_of_the_channel_faces": {"bonds_to_insulator_anions": 2.15, "bonds_to_insulator_cations": 0.0, "bonds_along_the_face": 0.0, "share_with_under_four_bonds": 0.0}, "largest_force_left_ev_angstrom": 0.126, "quench_ps": 13.8, "structure_from_learned_potential": {"lattice_angstrom": [[8.708, 4.354, 0.0], [-4.354, 8.708, 0.0], [0.0, 0.0, 31.533]], "sites_fractional": [["Si", 0.0202, 0.0081, 0.4109], ["Si", 0.3022, 0.0996, 0.4117], ["Si", 0.201, 0.4043, 0.4106], ["Si", 0.4815, 0.4903, 0.4112], ["Si", 0.3786, 0.7914, 0.4109], ["Si", 0.7353, 0.9191, 0.4176], ["Si", 0.5871, 0.1962, 0.4113], ["Si", 0.8919, 0.3088, 0.4311], ["Si", 0.804, 0.601, 0.4282], ["Si", 0.0992, 0.7026, 0.4096], ["C", 0.2485, 0.2505, 0.3787], ["C", 0.3499, 0.9488, 0.3781], ["C", 0.445, 0.6459, 0.3785], ["C", 0.543, 0.3459, 0.3776], ["C", 0.6538, 0.0486, 0.3801], ["C", 0.7509, 0.7517, 0.3865], ["C", 0.8461, 0.4515, 0.3852], ["C", 0.9517, 0.1594, 0.3828], ["C", 0.0536, 0.8528, 0.377], ["C", 0.1481, 0.5509, 0.377], ["Si", 0.0959, 0.2027, 0.3457], ["Si", 0.2013, 0.9009, 0.3433], ["Si", 0.2978, 0.599, 0.3433], ["Si", 0.3972, 0.2984, 0.3436], ["Si", 0.5035, 0.9972, 0.3453], ["Si", 0.6024, 0.7007, 0.3478], ["Si", 0.7023, 0.4013, 0.3475], ["Si", 0.8043, 0.1048, 0.3464], ["Si", 0.8979, 0.7993, 0.3461], ["Si", 0.9916, 0.4972, 0.3468], ["C", 0.15, 0.05, 0.3107], ["C", 0.45, 0.15, 0.3107], ["C", 0.35, 0.45, 0.3107], ["C", 0.65, 0.55, 0.3107], ["C", 0.55, 0.85, 0.3107], ["C", 0.85, 0.95, 0.3107], ["C", 0.75, 0.25, 0.3107], ["C", 0.05, 0.35, 0.3107], ["C", 0.95, 0.65, 0.3107], ["C", 0.25, 0.75, 0.3107], ["Si", 0.0, 0.0, 0.2762], ["Si", 0.3, 0.1, 0.2762], ["Si", 0.2, 0.4, 0.2762], ["Si", 0.5, 0.5, 0.2762], ["Si", 0.4, 0.8, 0.2762], ["Si", 0.7, 0.9, 0.2762], ["Si", 0.6, 0.2, 0.2762], ["Si", 0.9, 0.3, 0.2762], ["Si", 0.8, 0.6, 0.2762], ["Si", 0.1, 0.7, 0.2762], ["C", 0.25, 0.25, 0.2416], ["C", 0.35, 0.95, 0.2416], ["C", 0.45, 0.65, 0.2416], ["C", 0.55, 0.35, 0.2416], ["C", 0.65, 0.05, 0.2416], ["C", 0.75, 0.75, 0.2416], ["C", 0.85, 0.45, 0.2416], ["C", 0.95, 0.15, 0.2416], ["C", 0.05, 0.85, 0.2416], ["C", 0.15, 0.55, 0.2416], ["Si", 0.1, 0.2, 0.2071], ["Si", 0.2, 0.9, 0.2071], ["Si", 0.3, 0.6, 0.2071], ["Si", 0.4, 0.3, 0.2071], ["Si", 0.5, 1.0, 0.2071], ["Si", 0.6, 0.7, 0.2071], ["Si", 0.7, 0.4, 0.2071], ["Si", 0.8, 0.1, 0.2071], ["Si", 0.9, 0.8, 0.2071], ["Si", 1.0, 0.5, 0.2071], ["C", 0.15, 0.05, 0.1726], ["C", 0.45, 0.15, 0.1726], ["C", 0.35, 0.45, 0.1726], ["C", 0.65, 0.55, 0.1726], ["C", 0.55, 0.85, 0.1726], ["C", 0.85, 0.95, 0.1726], ["C", 0.75, 0.25, 0.1726], ["C", 0.05, 0.35, 0.1726], ["C", 0.95, 0.65, 0.1726], ["C", 0.25, 0.75, 0.1726], ["Si", 0.0, 0.0, 0.1381], ["Si", 0.3, 0.1, 0.1381], ["Si", 0.2, 0.4, 0.1381], ["Si", 0.5, 0.5, 0.1381], ["Si", 0.4, 0.8, 0.1381], ["Si", 0.7, 0.9, 0.1381], ["Si", 0.6, 0.2, 0.1381], ["Si", 0.9, 0.3, 0.1381], ["Si", 0.8, 0.6, 0.1381], ["Si", 0.1, 0.7, 0.1381], ["C", 0.25, 0.25, 0.1036], ["C", 0.35, 0.95, 0.1036], ["C", 0.45, 0.65, 0.1036], ["C", 0.55, 0.35, 0.1036], ["C", 0.65, 0.05, 0.1036], ["C", 0.75, 0.75, 0.1036], ["C", 0.85, 0.45, 0.1036], ["C", 0.95, 0.15, 0.1036], ["C", 0.05, 0.85, 0.1036], ["C", 0.15, 0.55, 0.1036], ["Si", 0.1018, 0.1969, 0.0698], ["Si", 0.2003, 0.899, 0.0693], ["Si", 0.2998, 0.6013, 0.0693], ["Si", 0.3981, 0.3035, 0.0699], ["Si", 0.4998, 0.0029, 0.0689], ["Si", 0.6043, 0.7034, 0.0671], ["Si", 0.7009, 0.4023, 0.0696], ["Si", 0.7993, 0.0988, 0.07], ["Si", 0.8961, 0.7969, 0.0673], ["Si", 0.0, 0.4975, 0.0689], ["C", 0.1506, 0.0474, 0.0349], ["C", 0.4464, 0.156, 0.036], ["C", 0.3498, 0.453, 0.0349], ["C", 0.655, 0.5507, 0.0329], ["C", 0.5535, 0.8572, 0.0323], ["C", 0.8462, 0.9508, 0.0338], ["C", 0.75, 0.2503, 0.0371], ["C", 0.0535, 0.3445, 0.0358], ["C", 0.9471, 0.6434, 0.0322], ["C", 0.2504, 0.7503, 0.0345], ["Si", 0.0013, 0.9919, 0.0016], ["Si", 0.2998, 0.102, 0.0016], ["Si", 0.2006, 0.3985, 0.0016], ["Si", 0.4988, 0.5086, 0.0014], ["Si", 0.4001, 0.8049, 0.0008], ["Si", 0.6921, 0.9386, 0.9964], ["Si", 0.5934, 0.2214, 0.0038], ["Si", 0.9061, 0.279, 0.0037], ["Si", 0.81, 0.5638, 0.9949], ["Si", 0.1009, 0.6958, 0.001], ["O", 0.5894, 0.4959, 0.577], ["O", 0.7335, 0.8783, 0.9518], ["O", 0.8512, 0.5413, 0.5416], ["Zr", 0.5794, 0.8252, 0.5016], ["O", 0.1618, 0.533, 0.7062], ["O", 0.6087, 0.5068, 0.4428], ["O", 0.7017, 0.278, 0.6227], ["O", 0.3492, 0.9539, 0.9774], ["O", 0.4804, 0.6115, 0.507], ["O", 0.1782, 0.6312, 0.5146], ["O", 0.0391, 0.8683, 0.7875], ["Zr", 0.3234, 0.9105, 0.6653], ["O", 0.6606, 0.7522, 0.5618], ["O", 0.2, 0.932, 0.6096], ["Zr", 0.3969, 0.5447, 0.7114], ["O", 0.0358, 0.5788, 0.7965], ["Ge", 0.8413, 0.8356, 0.6845], ["Ge", 0.335, 0.662, 0.5363], ["O", 0.4444, 0.1482, 0.4371], ["O", 0.9338, 0.8596, 0.8749], ["O", 0.6491, 0.2935, 0.5295], ["O", 0.463, 0.5621, 0.8306], ["Ge", 0.5811, 0.8217, 0.7338], ["O", 0.9285, 0.2174, 0.4787], ["O", 0.4649, 0.9073, 0.6191], ["Zr", 0.7569, 0.1242, 0.5036], ["O", 0.2821, 0.6437, 0.765], ["O", 0.3349, 0.1356, 0.6736], ["O", 0.9332, 0.3158, 0.8213], ["Zr", 0.2666, 0.5827, 0.8265], ["O", 0.2058, 0.393, 0.8411], ["O", 0.7157, 0.2379, 0.4422], ["Zr", 0.3915, 0.0111, 0.5636], ["O", 0.2899, 0.1604, 0.7798], ["O", 0.5461, 0.3621, 0.9774], ["Zr", 0.4375, 0.1609, 0.7392], ["O", 0.4508, 0.9446, 0.7222], ["O", 0.378, 0.838, 0.5295], ["Zr", 0.0697, 0.1772, 0.5453], ["O", 0.4867, 0.8237, 0.4465], ["Ge", 0.8961, 0.4924, 0.8197], ["O", 0.6722, 0.8393, 0.7801], ["O", 0.6767, 0.9685, 0.4652], ["O", 0.1421, 0.8965, 0.7128], ["O", 0.141, 0.2006, 0.6067], ["O", 0.5396, 0.6485, 0.7461], ["Zr", 0.6324, 0.6576, 0.8143], ["O", 0.8142, 0.3467, 0.7082], ["O", 0.7362, 0.6898, 0.476], ["O", 0.0949, 0.3739, 0.5379], ["O", 0.5694, 0.5255, 0.6649], ["O", 0.2798, 0.4257, 0.6443], ["Ge", 0.5877, 0.318, 0.5827], ["O", 0.0506, 0.8448, 0.9772], ["O", 0.8919, 0.9504, 0.4381], ["Zr", 0.7774, 0.7632, 0.9023], ["O", 0.8608, 0.9767, 0.7201], ["O", 0.0729, 0.3822, 0.4432], ["O", 0.9742, 0.7762, 0.5646], ["O", 0.9538, 0.1378, 0.9775], ["Zr", 0.662, 0.5069, 0.5071], ["Ge", 0.2883, 0.2497, 0.6317], ["Zr", 0.7993, 0.2694, 0.7636], ["O", 0.2367, 0.747, 0.4355], ["O", 0.1515, 0.5469, 0.9773], ["O", 0.7766, 0.6454, 0.627], ["O", 0.7817, 0.626, 0.9494], ["O", 0.1991, 0.7561, 0.8534], ["Ge", 0.0211, 0.9898, 0.7445], ["O", 0.6192, 0.7734, 0.8649], ["Ge", 0.8226, 0.684, 0.5744], ["Ge", 0.1194, 0.5158, 0.6519], ["O", 0.3635, 0.6392, 0.5897], ["O", 0.9699, 0.4408, 0.6369], ["Zr", 0.1368, 0.2203, 0.8173], ["O", 0.6263, 0.1724, 0.7648], ["O", 0.6617, 0.8183, 0.6825], ["O", 0.8625, 0.4123, 0.9769], ["O", 0.1234, 0.6904, 0.6391], ["Ge", 0.0543, 0.8297, 0.6112], ["Zr", 0.7684, 0.4406, 0.6552], ["O", 0.3398, 0.4486, 0.4371], ["O", 0.7524, 0.4701, 0.7853], ["Zr", 0.538, 0.6815, 0.6216], ["O", 0.4497, 0.6558, 0.9772], ["O", 0.1622, 0.0502, 0.4373], ["O", 0.0038, 0.1558, 0.7643], ["O", 0.1292, 0.054, 0.852], ["O", 0.2414, 0.09, 0.5294], ["O", 0.5734, 0.0202, 0.5353], ["O", 0.9134, 0.6919, 0.7089], ["O", 0.8108, 0.5962, 0.8549], ["O", 0.2504, 0.2503, 0.9775], ["Zr", 0.0247, 0.5074, 0.4998], ["Zr", 0.0877, 0.6888, 0.7443], ["O", 0.887, 0.0795, 0.5485], ["O", 0.432, 0.355, 0.7249], ["O", 0.4293, 0.2269, 0.593], ["O", 0.9164, 0.9024, 0.6389], ["O", 0.6366, 0.0874, 0.9774], ["Ge", 0.078, 0.884, 0.8456], ["O", 0.8391, 0.4567, 0.4657], ["O", 0.3887, 0.718, 0.6723], ["O", 0.9749, 0.6558, 0.4416]]}, "structure_after_r2scan": {"lattice_angstrom": [[8.708, 4.354, 0.0], [-4.354, 8.708, 0.0], [0.0, 0.0, 31.533]], "sites_fractional": [["Si", 0.0197, 0.0059, 0.4103], ["Si", 0.3011, 0.0993, 0.4113], ["Si", 0.2058, 0.4062, 0.4112], ["Si", 0.4888, 0.4991, 0.4099], ["Si", 0.3795, 0.7914, 0.4116], ["Si", 0.7328, 0.9151, 0.418], ["Si", 0.5855, 0.1959, 0.4112], ["Si", 0.9041, 0.3029, 0.4289], ["Si", 0.8079, 0.583, 0.4198], ["Si", 0.0984, 0.7016, 0.4095], ["C", 0.2496, 0.2517, 0.3791], ["C", 0.3501, 0.9483, 0.3786], ["C", 0.4444, 0.6492, 0.3776], ["C", 0.5464, 0.3488, 0.3783], ["C", 0.6535, 0.047, 0.3808], ["C", 0.7514, 0.7483, 0.3864], ["C", 0.851, 0.4426, 0.3826], ["C", 0.9528, 0.1586, 0.3829], ["C", 0.0532, 0.8518, 0.377], ["C", 0.1495, 0.5506, 0.3773], ["Si", 0.0976, 0.2031, 0.3457], ["Si", 0.2016, 0.9002, 0.3434], ["Si", 0.298, 0.5996, 0.3432], ["Si", 0.3985, 0.2998, 0.3439], ["Si", 0.5028, 0.997, 0.3454], ["Si", 0.6014, 0.7014, 0.347], ["Si", 0.7026, 0.399, 0.3461], ["Si", 0.8039, 0.1039, 0.3465], ["Si", 0.8988, 0.7997, 0.3459], ["Si", 0.9962, 0.4965, 0.3457], ["C", 0.15, 0.05, 0.3107], ["C", 0.45, 0.15, 0.3107], ["C", 0.35, 0.45, 0.3107], ["C", 0.65, 0.55, 0.3107], ["C", 0.55, 0.85, 0.3107], ["C", 0.85, 0.95, 0.3107], ["C", 0.75, 0.25, 0.3107], ["C", 0.05, 0.35, 0.3107], ["C", 0.95, 0.65, 0.3107], ["C", 0.25, 0.75, 0.3107], ["Si", 0.0, 0.0, 0.2762], ["Si", 0.3, 0.1, 0.2762], ["Si", 0.2, 0.4, 0.2762], ["Si", 0.5, 0.5, 0.2762], ["Si", 0.4, 0.8, 0.2762], ["Si", 0.7, 0.9, 0.2762], ["Si", 0.6, 0.2, 0.2762], ["Si", 0.9, 0.3, 0.2762], ["Si", 0.8, 0.6, 0.2762], ["Si", 0.1, 0.7, 0.2762], ["C", 0.25, 0.25, 0.2416], ["C", 0.35, 0.95, 0.2416], ["C", 0.45, 0.65, 0.2416], ["C", 0.55, 0.35, 0.2416], ["C", 0.65, 0.05, 0.2416], ["C", 0.75, 0.75, 0.2416], ["C", 0.85, 0.45, 0.2416], ["C", 0.95, 0.15, 0.2416], ["C", 0.05, 0.85, 0.2416], ["C", 0.15, 0.55, 0.2416], ["Si", 0.1, 0.2, 0.2071], ["Si", 0.2, 0.9, 0.2071], ["Si", 0.3, 0.6, 0.2071], ["Si", 0.4, 0.3, 0.2071], ["Si", 0.5, 1.0, 0.2071], ["Si", 0.6, 0.7, 0.2071], ["Si", 0.7, 0.4, 0.2071], ["Si", 0.8, 0.1, 0.2071], ["Si", 0.9, 0.8, 0.2071], ["Si", 1.0, 0.5, 0.2071], ["C", 0.15, 0.05, 0.1726], ["C", 0.45, 0.15, 0.1726], ["C", 0.35, 0.45, 0.1726], ["C", 0.65, 0.55, 0.1726], ["C", 0.55, 0.85, 0.1726], ["C", 0.85, 0.95, 0.1726], ["C", 0.75, 0.25, 0.1726], ["C", 0.05, 0.35, 0.1726], ["C", 0.95, 0.65, 0.1726], ["C", 0.25, 0.75, 0.1726], ["Si", 0.0, 0.0, 0.1381], ["Si", 0.3, 0.1, 0.1381], ["Si", 0.2, 0.4, 0.1381], ["Si", 0.5, 0.5, 0.1381], ["Si", 0.4, 0.8, 0.1381], ["Si", 0.7, 0.9, 0.1381], ["Si", 0.6, 0.2, 0.1381], ["Si", 0.9, 0.3, 0.1381], ["Si", 0.8, 0.6, 0.1381], ["Si", 0.1, 0.7, 0.1381], ["C", 0.25, 0.25, 0.1036], ["C", 0.35, 0.95, 0.1036], ["C", 0.45, 0.65, 0.1036], ["C", 0.55, 0.35, 0.1036], ["C", 0.65, 0.05, 0.1036], ["C", 0.75, 0.75, 0.1036], ["C", 0.85, 0.45, 0.1036], ["C", 0.95, 0.15, 0.1036], ["C", 0.05, 0.85, 0.1036], ["C", 0.15, 0.55, 0.1036], ["Si", 0.1018, 0.197, 0.0697], ["Si", 0.2002, 0.899, 0.0691], ["Si", 0.2997, 0.6012, 0.0691], ["Si", 0.398, 0.3031, 0.0697], ["Si", 0.4997, 0.003, 0.0688], ["Si", 0.6039, 0.7031, 0.0673], ["Si", 0.7011, 0.4017, 0.0696], ["Si", 0.799, 0.0987, 0.0697], ["Si", 0.8961, 0.797, 0.0673], ["Si", 0.9999, 0.4974, 0.0687], ["C", 0.1502, 0.0474, 0.0347], ["C", 0.4463, 0.1558, 0.0357], ["C", 0.3495, 0.4527, 0.0347], ["C", 0.6545, 0.5504, 0.033], ["C", 0.5529, 0.8569, 0.0323], ["C", 0.8456, 0.9502, 0.0333], ["C", 0.7499, 0.2501, 0.0368], ["C", 0.0532, 0.3445, 0.0356], ["C", 0.9466, 0.6433, 0.032], ["C", 0.25, 0.75, 0.0342], ["Si", 0.0008, 0.9922, 0.0015], ["Si", 0.2996, 0.1018, 0.0014], ["Si", 0.2002, 0.3982, 0.0015], ["Si", 0.4987, 0.5081, 0.0015], ["Si", 0.3996, 0.8047, 0.0008], ["Si", 0.6904, 0.9379, 0.9966], ["Si", 0.5936, 0.2208, 0.0037], ["Si", 0.9059, 0.2795, 0.0037], ["Si", 0.8089, 0.5631, 0.9956], ["Si", 0.1003, 0.6955, 0.0009], ["O", 0.576, 0.4908, 0.5746], ["O", 0.726, 0.8767, 0.9511], ["O", 0.838, 0.5059, 0.546], ["Zr", 0.567, 0.8232, 0.5057], ["O", 0.1482, 0.5263, 0.7048], ["O", 0.625, 0.5431, 0.4385], ["O", 0.6893, 0.2726, 0.6215], ["O", 0.3489, 0.9535, 0.9772], ["O", 0.4731, 0.6025, 0.5056], ["O", 0.1706, 0.6288, 0.5128], ["O", 0.021, 0.8561, 0.7874], ["Zr", 0.2968, 0.8987, 0.6636], ["O", 0.6303, 0.7693, 0.5725], ["O", 0.1751, 0.9161, 0.6071], ["Zr", 0.3816, 0.534, 0.7101], ["O", 0.0159, 0.5669, 0.7962], ["Ge", 0.8249, 0.8133, 0.6817], ["Ge", 0.3277, 0.6513, 0.5355], ["O", 0.4431, 0.1473, 0.4367], ["O", 0.9182, 0.8491, 0.8739], ["O", 0.6358, 0.2848, 0.5286], ["O", 0.4483, 0.5515, 0.8302], ["Ge", 0.5633, 0.8117, 0.7327], ["O", 0.9248, 0.2193, 0.4782], ["O", 0.4381, 0.9075, 0.6196], ["Zr", 0.7494, 0.12, 0.502], ["O", 0.2622, 0.6275, 0.7652], ["O", 0.3152, 0.1258, 0.6724], ["O", 0.9152, 0.3056, 0.8204], ["Zr", 0.2525, 0.568, 0.8264], ["O", 0.1925, 0.3761, 0.8378], ["O", 0.7098, 0.2395, 0.4435], ["Zr", 0.3742, 0.0067, 0.5632], ["O", 0.2618, 0.1418, 0.7761], ["O", 0.5464, 0.362, 0.9774], ["Zr", 0.4157, 0.1483, 0.7376], ["O", 0.4339, 0.9335, 0.7203], ["O", 0.3654, 0.8298, 0.5305], ["Zr", 0.0628, 0.1756, 0.5414], ["O", 0.4895, 0.8145, 0.4475], ["Ge", 0.8774, 0.4817, 0.8203], ["O", 0.657, 0.8288, 0.7788], ["O", 0.6772, 0.9541, 0.4671], ["O", 0.1206, 0.8825, 0.7128], ["O", 0.1366, 0.189, 0.6026], ["O", 0.5183, 0.6407, 0.7462], ["Zr", 0.6165, 0.6503, 0.8145], ["O", 0.7889, 0.3387, 0.7092], ["O", 0.735, 0.6921, 0.506], ["O", 0.0964, 0.3726, 0.5352], ["O", 0.5523, 0.5137, 0.6648], ["O", 0.266, 0.416, 0.6436], ["Ge", 0.5758, 0.3135, 0.5817], ["O", 0.0495, 0.8444, 0.977], ["O", 0.889, 0.9538, 0.4377], ["Zr", 0.7622, 0.7571, 0.9029], ["O", 0.8414, 0.9532, 0.7181], ["O", 0.073, 0.3815, 0.443], ["O", 0.9493, 0.7568, 0.5608], ["O", 0.9531, 0.1382, 0.9774], ["Zr", 0.6564, 0.4937, 0.5052], ["Ge", 0.2768, 0.2417, 0.6305], ["Zr", 0.7753, 0.2604, 0.7639], ["O", 0.2356, 0.7469, 0.4353], ["O", 0.1509, 0.5466, 0.977], ["O", 0.7626, 0.629, 0.6237], ["O", 0.7761, 0.6237, 0.9498], ["O", 0.1848, 0.7439, 0.8521], ["Ge", 0.9978, 0.975, 0.7438], ["O", 0.6027, 0.7654, 0.8648], ["Ge", 0.788, 0.673, 0.5677], ["Ge", 0.1038, 0.5035, 0.651], ["O", 0.3503, 0.629, 0.5892], ["O", 0.9586, 0.4161, 0.6393], ["Zr", 0.1162, 0.2057, 0.8157], ["O", 0.6035, 0.1613, 0.7638], ["O", 0.6442, 0.7996, 0.6812], ["O", 0.8626, 0.4128, 0.9767], ["O", 0.1044, 0.6743, 0.6352], ["Ge", 0.031, 0.8111, 0.6071], ["Zr", 0.7554, 0.4338, 0.6545], ["O", 0.3495, 0.4509, 0.4364], ["O", 0.7319, 0.462, 0.7863], ["Zr", 0.5232, 0.6749, 0.6223], ["O", 0.4499, 0.6555, 0.9771], ["O", 0.1604, 0.0504, 0.4367], ["O", 0.9774, 0.1412, 0.7633], ["O", 0.1155, 0.0412, 0.8511], ["O", 0.2309, 0.0824, 0.5261], ["O", 0.5561, 0.0196, 0.5345], ["O", 0.8984, 0.6706, 0.7066], ["O", 0.7939, 0.5872, 0.8555], ["O", 0.2498, 0.2502, 0.9772], ["Zr", 0.0093, 0.5107, 0.5024], ["Zr", 0.0702, 0.6758, 0.7442], ["O", 0.8803, 0.0768, 0.5462], ["O", 0.4082, 0.3434, 0.7246], ["O", 0.4186, 0.2218, 0.5922], ["O", 0.8991, 0.8854, 0.637], ["O", 0.6367, 0.0871, 0.977], ["Ge", 0.0636, 0.8716, 0.845], ["O", 0.8339, 0.4643, 0.4637], ["O", 0.3683, 0.7095, 0.6721], ["O", 0.9664, 0.654, 0.4395]]}, "definitions": "The barrier for holes is the channel's valence edge less the insulator's, and that for electrons is the insulator's conduction edge less the channel's. By our own rule, the glass's valence edge passes over one filled level for every 20 anions, which in oxides usually puts it 0.2 to 0.7 eV under the highest, and with nitrogen can put it further. Its conduction edge passes over up to as many empty levels that are spread over fewer than ten atoms.", "run_times": ["r²SCAN and HSE06 on the channel's crystal in our DFT code (8 atoms): 9 s on 16 vCPUs (AMD EPYC).", "melt, quench and vibrations of the glass with PET-MAD, 6 runs (105 atoms): 1,960 to 2,184 s each on 4 vCPUs (AMD EPYC).", "r²SCAN relaxation of the glass in our DFT code, 6 runs (105 atoms): 187 to 581 s each on 16 vCPUs (AMD EPYC, Intel Xeon).", "levels of the glass in our DFT code, once with HSE06 and twice with dielectric-dependent PBE0, 6 runs (105 atoms): 316 to 490 s each on 16 vCPUs (AMD EPYC).", "melt and quench of the insulator on the channel with PET-MAD, 10 runs (234 atoms): 622 to 1,656 s each on 16 vCPUs (AMD EPYC, Intel Xeon).", "r²SCAN relaxation of the stack in our DFT code, 10 runs (234 atoms): 103 to 192 s each on 16 vCPUs (AMD EPYC)."]}